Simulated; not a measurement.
{"formula": "K2PbCr2O8", "space_group": "R-3m", "property": "band gap", "method": {"name": "HSE06, without phonons or spin–orbit coupling, but for the values that name the coupling", "program": "dft", "known_error": "We have no test on chromates, and in our tests on 35 oxides of other early transition metals with wide gaps, HSE06 lay 1.0 eV above the measured edge of absorption on average."}, "notes": ["The chromate ion also absorbs light below this gap, by an excitation within the ion, so the gap is no edge of absorption.", "HSE06's band edges were sought on its k-mesh, at points where the ground state's bands lie at or near their edges, and where its own levels pointed to a narrower gap. So a place that symmetry doesn't fix is usually taken from those bands, and is only rough.", "The change that spin–orbit coupling makes to the gap is from HSE06 made self-consistent with it.", "Coordinates of k are in the reciprocal axes of the conventional cell."], "structure": {"cell": {"a": 5.693, "c": 20.885}, "sites": [["K", "6c", 0, 0, 0.1983], ["Pb", "3a", 0, 0, 0], ["Cr", "6c", 0, 0, 0.4006], ["O", "6c", 0, 0, 0.3231], ["O", "18h", 0.1584, 0.8416, 0.5739]], "relaxed_in": "r²SCAN", "starting_structure": "a calculated one from the Materials Cloud three-dimensional crystals database, as copied in the data set Massive Atomic Diversity"}, "values": {"band_gap_eV": 3.63, "gap_type": "indirect", "valence_top_at": "near k = (0.29, 0.29, 1.5)", "conduction_bottom_at": "Γ", "least_direct_gap_eV": 3.7, "least_direct_gap_at": "zone-boundary point k = (0, 0, 1.5)", "band_gap_with_spin_orbit_eV": 3.42, "least_direct_gap_with_spin_orbit_eV": 3.48}, "ground_state": {"method": "r²SCAN", "program": "dft", "energy_above_hull_meV_per_atom": 0, "band_gap_eV": 2.65, "band_gap_with_spin_orbit_eV": 2.48, "magnetic_order": "none"}, "run_times": {"this_property": ["HSE06 single point with band energies, 2 runs (13 atoms): 14 s (25 k-points, bands at 3 k-points) and 20 s (4×4×4 k-mesh, bands at 1 k-point) on 16 vCPUs (AMD EPYC).", "HSE06+SOC single point with band energies (13 atoms, 25 k-points, bands at 3 k-points): 81 s on 16 vCPUs (AMD EPYC).", "Together these used 31 vCPU-minutes."]}}